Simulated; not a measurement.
{"formula": "Ba2CuTaO6", "space_group": "Fm-3m", "property": "effective masses", "method": {"name": "r²SCAN without spin–orbit coupling or phonons, as the bare bands' conductivity masses, averaged over each edge's carriers at 300 K", "program": "The DFT code and BoltzTraP2 26.3.1", "known_error": "We have no test on magnets, whose masses depend strongly on the functional."}, "notes": ["The distance to the next band is the least at one k-point, among the states within 0.1 eV of the edge.", "The masses are averaged over magnetic domains.", "Spin–orbit coupling on its heavy atoms can change the masses markedly.", "The moments are held in their order, which a real crystal may have lost at 300 K. Another order, even of nearly the same energy, can halve or double a heavy mass.", "The remaining notes are on the crystal's structure and ground state.", "r²SCAN can choose the wrong magnetic order, or give one to a crystal that really has none."], "caution": "Some of these results are doubtful; see the notes after them.", "values": {"electron_mass_mₑ": 2.6, "electron_density_of_states_mass_mₑ": 8.2, "effective_density_of_conduction_states_at_300_K_per_cm3": 5.9e+20, "distance_to_the_next_conduction_band_of_its_spin_eV": 0.01, "hole_mass_mₑ": 1.5, "hole_density_of_states_mass_mₑ": 4.1, "effective_density_of_valence_states_at_300_K_per_cm3": 2.1e+20, "distance_to_the_next_valence_band_of_its_spin_eV": 0.0}, "structure": {"cell": {"a": 8.064}, "sites": [["Ba", "8c", 0.25, 0.25, 0.25], ["Cu", "4a", 0, 0, 0], ["Ta", "4b", 0.5, 0.5, 0.5], ["O", "24e", 0.253, 0, 0]], "relaxed_in": "r²SCAN", "starting_structure": "a calculated one from the Alexandria database"}, "ground_state": {"method": "r²SCAN", "program": "dft", "energy_above_hull_meV_per_atom": 36, "magnetic_order": "antiferromagnetic"}, "notes_on_the_results": {"notes": ["Two bands of one spin meet at the valence top.", "The gap of these bands, 0.91 eV, is well under HSE06's, 2.00, but HSE06 can overstate the gaps of such compounds, so either may be the nearer.", "The magnetic cell is twice as large as the crystal's primitive cell. That folds the bands, so the next band can be the same one, brought from another wavevector.", "The remaining notes are on the crystal's structure and ground state.", "Without a U, the gap in r²SCAN of a compound with moments on an open d shell can be several times too narrow."]}, "run_times": {"this_property": ["r²SCAN single point with band energies, 7 runs (20 atoms, 196 k-points, spin-polarised): from 16 s (bands at 32 k-points) to 67 s (bands at 174 k-points) on 16 vCPUs, summing to 5.1 min.", "BoltzTraP2, band interpolation and Boltzmann transport (20 atoms, 20 bands, 624 irreducible k-points): 35 s on 4 vCPUs (AMD EPYC).", "Together these used 83 vCPU-minutes."]}}